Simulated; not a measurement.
{"formula": "LaInSb2", "space_group": "P4/mmm", "property": "relaxed structure and formation energy", "method": {"name": "r²SCAN+rVV10", "program": "dft"}, "notes": ["A learned potential took the relaxation's first steps, and DFT finished it. No distortion of lower symmetry was looked for, except any that an order of spins or orbitals brings, so the crystal may be unstable against one.", "The values with spin–orbit coupling rest on a further run, with no atom moved. All the others leave it out.", "The hull is built from a list of measured and predicted phases of these elements, in the same method. Most of those were relaxed by a learned potential and then loosely by DFT, which in a few left the potential's cell as it was.", "The states at the Fermi level are averaged over about 0.1 eV.", "The formation energy is relative to double hcp La, fcc In and rhombohedral Sb.", "Our list of phases has no other structure of this formula, so none was compared."], "structure": {"cell": {"a": 4.979, "c": 4.454}, "sites": [["La", "1a", 0, 0, 0], ["In", "1c", 0.5, 0.5, 0], ["Sb", "2e", 0, 0.5, 0.5]], "relaxed_in": "r²SCAN+rVV10", "before_relaxation": {"source": "a calculated one from the Alexandria database", "space_group": "P4/mmm", "cell": {"a": 5.003, "c": 4.493}, "sites": [["La", "1a", 0, 0, 0], ["In", "1c", 0.5, 0.5, 0], ["Sb", "2e", 0, 0.5, 0.5]]}}, "values": {"formation_energy_eV_per_atom": -0.721, "energy_above_hull_meV_per_atom": 139, "cohesive_energy_eV_per_atom": 3.84, "band_gap_eV": 0.0, "states_at_fermi_level_per_eV_per_atom": 0.51, "unenhanced_sommerfeld_coefficient_mJ_per_K2_per_mol_of_atoms": 1.2, "density_g_per_cm3": 7.48, "volume_Å3_per_atom": 27.61, "magnetic_order": "none", "formation_energy_with_spin_orbit_eV_per_atom": -0.725, "band_gap_with_spin_orbit_eV": 0.0, "states_at_fermi_level_with_spin_orbit_per_eV_per_atom": 0.49, "dimensions_of_bonding": 3, "is_polar": false, "nearest_neighbours_Å": {"In–Sb": 3.34, "La–Sb": 3.34}, "neighbours": {"La": "8 Sb at 3.34 Å and 4 In at 3.52 Å [cuboctahedron]", "In": "8 Sb at 3.34 Å and 4 La at 3.52 Å", "Sb": "4 La at 3.34 Å, 4 In at 3.34 Å and 4 Sb at 3.52 Å [cuboctahedron]"}, "lowest_mixture_of_other_formulas": [{"formula": "InSb", "space_group": "F-43m", "share_of_atoms": 0.5, "formation_energy_eV_per_atom": -0.201, "structure_is_from": "the Materials Project"}, {"formula": "LaSb", "space_group": "Fm-3m", "share_of_atoms": 0.5, "formation_energy_eV_per_atom": -1.52, "structure_is_from": "the Materials Project"}], "energy_above_that_mixture_meV_per_atom": 139}, "notes_on_the_results": {"notes": ["No moments survive from a start with parallel spins."], "on_the_method": {"known_error": "On compounds with a large volume per atom in our tests, it missed measured formation enthalpies by 0.06 eV per atom and volumes by 1.7% on average. Its competing phases and elements may have used any of our builds. Put on one zero, their energies agreed within 0.13 meV per atom in nine of ten, but about one magnetic run in fifty ended in another state."}}, "run_times": {"relaxation_and_ground_state": ["The learned potential PET-MAD, first guess at the structure, which DFT may not use (4 atoms): 11 s on 4 vCPUs (AMD EPYC).", "r²SCAN+rVV10 single point, 3 runs (4 atoms): from 6 s (288 k-points, light settings) to 18 s (5×5×5 k-mesh, spin-polarised) on 4 vCPUs, summing to 33 s.", "r²SCAN+rVV10 relaxation (4 atoms, 320 k-points, 7 steps): 9 s on 4 vCPUs (AMD EPYC).", "r²SCAN+rVV10 relaxation (4 atoms, 1,936 k-points, 5 steps): 10 s on 16 vCPUs (AMD EPYC).", "r²SCAN+rVV10 single point with band energies (4 atoms, 384 k-points, bands at 207 k-points): 9 s on 4 vCPUs (AMD EPYC).", "r²SCAN+rVV10 single point with density of states (4 atoms, 1,372 k-points): 14 s on 4 vCPUs (AMD EPYC).", "r²SCAN+rVV10+SOC single point with density of states (4 atoms, 1,372 k-points): 13 s on 16 vCPUs (AMD EPYC).", "Together these used 11 vCPU-minutes."]}}